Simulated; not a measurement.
{"formula": "CaYBiSe4", "space_group": "P2/m", "property": "large polarons", "method": {"name": "r²SCAN+rVV10, by Fröhlich's model and Feynman's solution of it, from the band masses, the Born charges and the vibrations at Γ, with the response to a field in r²SCAN", "program": "dft", "known_error": "In our tests on six simple semiconductors and halides, the electrons' coupling lay within 20% of the value that follows from measurements in five (listed by Devreese, arXiv:cond-mat/0004497) and was half of it in CuCl (whose measured phonon we took from memory), and holes, edges of d or f bands and compounds of Pb, Bi or Po weren't tested."}, "notes": ["Spin–orbit coupling is left out. Where an edge is made of the levels of Bi or Se, other than s levels, it can change that carrier's mass severalfold, and the other values change with the mass.", "Masses are in electron masses, at the polar phonons' energy from each band edge, and α is the Fröhlich coupling. The model leaves out short-range forces, which can trap a carrier whatever its α.", "Here k is in the reciprocal vectors of the cell that is given."], "caution": "Some of these results are doubtful; see the notes after them.", "values": {"electron_frohlich_coupling": 1.54, "electron_polaron_binding_meV": 38, "electron_polaron_mass_m_e": 0.69, "hole_frohlich_coupling": 1.42, "hole_polaron_binding_meV": 34, "hole_polaron_mass_m_e": 0.57, "mean_longitudinal_polar_phonon_meV": 24}, "structure": {"cell": {"a": 7.087, "b": 4.145, "c": 7.121, "beta": 108.45}, "sites": [["Ca", "1a", 0, 0, 0], ["Y", "1g", 0.5, 0, 0.5], ["Bi", "1f", 0, 0.5, 0.5], ["Se", "2m", 0.2541, 0, 0.7457], ["Se", "2n", 0.262, 0.5, 0.2529]], "relaxed_in": "r²SCAN+rVV10", "starting_structure": "a calculated one, made by putting other elements into a structure from the Materials Project or the Crystallography Open Database and relaxing it with the learned potential PET-OMat"}, "ground_state": {"method": "r²SCAN+rVV10", "program": "dft", "energy_above_hull_meV_per_atom": 26, "magnetic_order": "none"}, "notes_on_the_results": {"notes": ["ε∞ is 7.33 and ε₀ is 20.0, and 1/ε∞ − 1/ε₀, as a mean over directions, is 0.0843. The longitudinal polar modes that screen most lie between 15 and 30 meV.", "Electrons, at Γ: the conductivity mass is 0.47, and α uses ⟨√m⟩² = 0.60. Summed over the polar modes, α is 1.54, and with a mean phonon of 24 meV the length √(ħ/2mω) is 16.3 Å. The polaron is bound by 38.1 meV, and its mass is 0.69. With the band's anisotropy, the coupling is taken to add to the polaron's mass as α = 2.07 would in a round band. By direction and band, the masses run from about 0.30 to 5.2 or more, so one mass stands for them only roughly.", "Holes, at the zone-boundary point k = (0, 0.5, 0): the conductivity mass is 0.42, and α uses ⟨√m⟩² = 0.48. Summed over the polar modes, α is 1.42, and with a mean phonon of 24 meV the length √(ħ/2mω) is 18.4 Å. The polaron is bound by 34.4 meV, and its mass is 0.57. With the band's anisotropy, the coupling is taken to add to the polaron's mass as α = 1.61 would in a round band. By direction and band, the masses run from about 0.22 to 1.0 or more, so one mass stands for them only roughly. Another valley at a point near k = (0.29, 0.17, 0.22), 0.10 eV further from the gap, is left out.", "With so narrow a calculated gap, ε∞ and a light band's mass can be far off, and the polarons' values with them.", "The remaining notes are on the crystal's structure and ground state.", "Spin–orbit coupling narrows the gap in r²SCAN+rVV10 little, if at all. In our tests on such compounds of Pb, Bi or Po, that gap was typically 20 to 30% narrower than HSE06's, which may itself be too wide."]}, "run_times": {"this_property": ["r²SCAN+rVV10 finite-difference Γ-point phonons with their ground state (7 atoms, 80 k-points): 61 s on 16 vCPUs (Intel Xeon).", "r²SCAN DFPT permittivity and Born charges with their ground state (7 atoms, 80 k-points, further k-points of its own for the field's response): 40 s on 16 vCPUs (AMD EPYC).", "r²SCAN+rVV10 single point with band energies, 2 runs (7 atoms, 54 k-points, bands at 105 k-points): 9 to 10 s each on 16 vCPUs (Intel Xeon).", "r²SCAN+rVV10 single point with band energies, 3 runs (7 atoms, 54 k-points, bands at 15 k-points): 16 to 20 s each on 4 vCPUs (Intel Xeon), summing to 54 s.", "Together these used 36 vCPU-minutes."]}}